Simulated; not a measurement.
{"film": "amorphous La₂Hf₂O₇", "guest": "Sr", "method": "Plane-wave PAW DFT in our DFT code, at Γ, in fixed periodic cells with one added atom of the guest. Many starts were proposed by a learned potential, and r²SCAN found every structure here, with a cutoff of 330 eV, coarse grids and a held total spin. Energies are single points at those structures, with a free spin and the program's search for lower electronic states, in r²SCAN, r²SCAN+rVV10 and PBEsol at 570 eV, and in HSE06 and DD-PBE0 at 510 eV. (The cutoffs are smooth, and the program's warnings quote their upper ends, 10% higher.) Another method may prefer another site, spin or path than r²SCAN's. DD-PBE0 is PBE0 with 1/ε∞ of exact exchange, here 0.24. A full shell with a wide gap was tested for a magnetic state only in r²SCAN. There is no spin–orbit coupling, and no thermal or zero-point term. A cell's highest filled and lowest empty Kohn–Sham levels are given where they lie at the guest, shifted for its images, which can put them outside the gap.", "cells": "The film is modelled by 6 periodic cells, with no surface, which were chosen from 8 for a low energy and a wide gap. First the learned potential PET-MAD-S 1.6 quenched them from the melt at a median rate of about 80 K/ps, with springs to keep hot anions from pairing. r²SCAN, in an earlier build of our DFT code, then aged each by keeping whichever of over 100 local disturbances lowered it, and r²SCAN+rVV10 relaxed it to zero stress. This record uses 2 of them.", "check_against_measurements": "We found no measured energy of solution or charge level to check these against. Ten ions' bonds in silica, two silicate glasses and As₂Se₃ were a mean of 3.7% from those in X-ray absorption, and mostly too long, which missed our mark of 3%. The measured ions have compensating charges nearby, which these lack, and six are in a glass of another composition.", "known_errors": "Cells scatter by a median 0.14 eV, and in 10 trials another seed's first search moved the stablest energy by a mean of 0.15 eV (each about 6% of a typical one), and at worst by 0.65 eV. In cells four times as large, 9 energies at charge +1 moved by a mean of 0.02 eV (about 1%), 16 at +2 by 0.10 eV (2%), and 10 at higher charges by 0.25 eV (5%), and at worst by 0.53 eV. About a tenth of charged sites have a potential that is centred away from the guest, and can be further off. VASP's r²SCAN, at the same structures, differed from 21 energies of solution by a mean of 0.04 eV (1.5%). A search twice as hard found a site over 0.1 eV lower for 16 of 81 charges, and ended that much higher for 3. Real films have rarer and deeper sites, and other defects, than a few small cells do, and their density may differ.", "film_alone": {"atoms_in_a_cell": {"Hf": 20, "La": 20, "O": 70}, "density_g_per_cm3": 7.73, "r²SCAN_permittivity_at_Γ_as_a_median_of_three_cells": {"static": 21.91, "optical": 4.13}, "gap_at_Γ_eV": {"r²SCAN": 4.1, "r²SCAN+rVV10": 4.03, "PBEsol": 3.6, "HSE06": 5.19, "DD-PBE0": 5.84}}, "definitions": "An energy of solution is that of moving one atom from its own crystal (fcc Sr, relaxed in each semilocal method on a dense mesh), or from the vacuum, to the lowest site found in a cell. Any electrons go to or from the middle of that method's gap. A real contact sets another Fermi level, and each eV higher adds the charge × 1 eV, so a negative energy needn't mean that the metal dissolves. A charge is the whole cell's, and needn't be the guest's oxidation state. Its images are corrected by Kumagai and Oba's scheme. Charges from 0 to +2 were tried. A learned potential relaxed over 100 starts in a cell, in its voids and its bonds, and at each charge r²SCAN relaxed the lowest few and some others. In cell 1 r²SCAN also started from low sites found there for Au. In cell 2 r²SCAN also started from low sites found there for Au and Ca. The guest replaces no atom, so a slow reaction with the film could end lower. A charge has values only if r²SCAN leaves no loose electron, hole or spin in the film in at least half of the cells, though the film's own bonds may take up or give a pair of electrons. A level under 0 or over the gap lies in a band. Two of the film's atoms count as bonded up to 0.33 Å over their covalent radii's sum, unless both are Si, Ge, B or P and they share two or more N, O or C neighbours. A bond is listed as broken or made only if their distance also changes by over 0.5 Å, and a metal's contacts with metals, Si or Ge aren't listed.", "stablest_charge_at_mid-gap": {"r²SCAN": "+2", "r²SCAN+rVV10": "+2", "PBEsol": "+2", "HSE06": "+2", "DD-PBE0": "+2"}, "its_mean_energy_of_solution_eV": {"from_its_crystal": {"r²SCAN": -3.04, "r²SCAN+rVV10": -3.41, "PBEsol": -3.05}, "from_the_free_atom": {"r²SCAN": -4.87, "r²SCAN+rVV10": -5.39, "PBEsol": -4.86, "HSE06": -4.7, "DD-PBE0": -4.73}}, "methods_agree_on": {"the_sign_from_its_crystal": true, "the_sign_from_the_free_atom": true}, "by_charge": {"+2": {"mean_from_its_crystal_eV": {"r²SCAN": -3.04, "r²SCAN+rVV10": -3.41, "PBEsol": -3.05}, "mean_from_the_free_atom_eV": {"r²SCAN": -4.87, "r²SCAN+rVV10": -5.39, "PBEsol": -4.86, "HSE06": -4.7, "DD-PBE0": -4.73}, "r²SCAN_lowest_sites": {"cell 1": {"from_its_crystal_eV": -2.67, "charge_correction_in_that_eV": 0.38, "film's_bonds_changed": {"broken": {"Hf–O": 1, "La–O": 8}, "made": {"Hf–O": 1, "La–O": 5}}, "neighbours_Å": "O 2.40, O 2.45, O 2.50, O 2.52, O 2.58, O 2.58, La 3.39", "guest's_Bader_charge_e": 1.56, "cell's_moment_μB": 0, "atoms_within_3.6_Å_of_the_guest_xyz": "O 0.46 2.12 -1.02; O -1.87 0.28 -1.56; O 1.09 0.73 2.12; O -1.78 1.51 0.97; O -1.91 -1.57 0.74; O 2.55 0.24 -0.33; Hf -3.06 -0.02 -0.04; Hf 2.83 -0.16 1.69; La 0.62 3.02 1.37; La 0.60 -3.11 -1.19; Hf 2.42 1.99 -1.50"}, "cell 2": {"from_its_crystal_eV": -3.41, "charge_correction_in_that_eV": 0.33, "film's_bonds_changed": {"broken": {"Hf–O": 1, "La–O": 14}, "made": {"Hf–O": 2, "La–O": 11}}, "neighbours_Å": "O 2.39, O 2.40, O 2.45, O 2.46, O 3.14", "guest's_Bader_charge_e": 1.61, "cell's_moment_μB": 0, "atoms_within_3.6_Å_of_the_guest_xyz": "O -1.09 -2.02 -0.67; O 0.29 -0.66 2.28; O -0.93 2.23 -0.42; O 2.12 0.46 -1.17; O 2.44 1.22 1.56; O 2.72 -1.87 0.60; La 1.49 3.10 -0.33; O -0.07 2.17 2.72; Hf 3.56 0.11 0.19; O -1.85 0.78 -2.98"}}}}, "charges_with_no_value": {"0": "In r²SCAN an electron lies in the film, away from the guest, in most or all of the cells.", "+1": "In r²SCAN an electron lies in the film, away from the guest, in most or all of the cells."}, "run_times": ["the guest's starting places, by geometry alone, 2 runs: 6 to 7 s each on 4 vCPUs (AMD EPYC 9755).", "relaxations with a learned potential, and not DFT, 12 runs (111 atoms): 4 to 21 s each on one shared H100.", "relaxations at each charge, in r²SCAN at the searches' cutoff, in our DFT code, 2 runs (111 atoms): 46 to 51 s each on one H100.", "relaxations at each charge, in r²SCAN at the searches' cutoff, in our DFT code, 4 runs (111 atoms): 2 to 183 s each on 4 vCPUs (AMD EPYC, AMD EPYC 9755).", "single points in r²SCAN, then r²SCAN+rVV10, then PBEsol, with the search for lower states, in our DFT code, 4 runs (110 to 111 atoms): 286 to 515 s each on 8 vCPUs (AMD EPYC 9755, Intel Xeon).", "single points in HSE06, then DD-PBE0, with the search for lower states, in our DFT code, 4 runs (110 to 111 atoms): 18 to 19 s each on one H100.", "relaxations of the film with the guest taken out, in r²SCAN at the searches' cutoff, in our DFT code, 3 runs (110 atoms): 267 to 517 s each on 4 vCPUs (AMD EPYC 9755).", "single points in r²SCAN, with the search for lower states, in our DFT code, 3 runs (110 atoms): 154 to 380 s each on 8 vCPUs (AMD EPYC 9755).", "the free atom in r²SCAN, in our DFT code (1 atoms): 42 s on 8 vCPUs (AMD EPYC).", "the free atom in r²SCAN+rVV10, in our DFT code (1 atoms): 44 s on 8 vCPUs (AMD EPYC).", "the free atom in PBEsol, in our DFT code (1 atoms): 8 s on 8 vCPUs (AMD EPYC).", "the free atom in HSE06, in our DFT code (1 atoms): 36 s on 8 vCPUs (AMD EPYC).", "the free atom in DD-PBE0, in our DFT code (1 atoms): 47 s on 8 vCPUs (AMD EPYC).", "the guest's own crystal, relaxed in r²SCAN, in our DFT code (1 atoms): 41 s on 8 vCPUs (AMD EPYC).", "the guest's own crystal, relaxed in r²SCAN+rVV10, in our DFT code (1 atoms): 44 s on 8 vCPUs (AMD EPYC).", "the guest's own crystal, relaxed in PBEsol, in our DFT code (1 atoms): 12 s on 8 vCPUs (AMD EPYC)."]}